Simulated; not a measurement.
{"formula": "Cu7Ag", "space_group": "P4/mmm", "property": "electric field gradients and quadrupole couplings", "method": {"name": "r²SCAN", "program": "dft", "known_error": "In our tests on 74 crystals, 83 quadrupole couplings of various elements lay typically 10% from the measured ones, and within 25% four times in five, though small ones can be far off."}, "notes": ["The gradients are for atoms at rest. Vzz is the tensor's principal value of largest size. A coupling is the size of eQVzz/h, for the isotope's tabulated quadrupole moment Q (Stone, IAEA, INDC(NDS)-0833, 2021). A site's number counts its element's sites in the structure's order."], "caution": "Some of these results are doubtful; see the notes after them.", "structure": {"cell": {"a": 5.216, "c": 3.587}, "sites": [["Cu", "1a", 0, 0, 0], ["Cu", "2f", 0, 0.5, 0], ["Cu", "4k", 0.24, 0.24, 0.5], ["Ag", "1c", 0.5, 0.5, 0]], "relaxed_in": "r²SCAN", "starting_structure": "a calculated one from the Open Quantum Materials Database"}, "values": {"sites": {"Cu1": {"Vzz_1e21_V_per_m2": -0.61, "asymmetry": 0.0, "Vzz_axis": "along c", "isotope": "63Cu", "quadrupole_coupling_size_MHz": 3.24, "highest_NQR_line_MHz": 1.62}, "Cu2": {"Vzz_1e21_V_per_m2": -0.34, "asymmetry": 0.76, "Vzz_axis": "at right angles to c (towards a neighbouring Ag)", "isotope": "63Cu", "quadrupole_coupling_size_MHz": 1.82, "highest_NQR_line_MHz": 0.992}, "Cu3": {"Vzz_1e21_V_per_m2": 0.23, "asymmetry": 0.56, "Vzz_axis": "at right angles to c", "isotope": "63Cu", "quadrupole_coupling_size_MHz": 1.22, "highest_NQR_line_MHz": 0.639}, "Ag": {"Vzz_1e21_V_per_m2": 1.54, "asymmetry": 0.0}}}, "ground_state": {"method": "r²SCAN", "program": "dft", "energy_above_hull_meV_per_atom": 58, "magnetic_order": "none"}, "notes_on_the_results": {"notes": ["At Cu1, a coarser mesh of k-points changes the gradient by 7%.", "At Cu2, a coarser mesh of k-points changes the gradient by 8%.", "At Cu3, a coarser mesh of k-points changes the gradient by 9%.", "By Löwdin's projections, Cu1's d orbitals hold 9.80 electrons, and dxy + dx²−y² − (dxz + dyz)/2 − dz² is 0.00, with z along the axis of Vzz; Cu2's d orbitals hold 9.81 electrons, and dxy + dx²−y² − (dxz + dyz)/2 − dz² is 0.00, with z along the axis of Vzz; Cu3's d orbitals hold 9.81 electrons, and dxy + dx²−y² − (dxz + dyz)/2 − dz² is 0.00, with z along the axis of Vzz. These counts move charge from anions to cations, so they compare only between sites with like neighbours, and to about 0.03 electron. A positive imbalance makes Vzz more positive, but uneven p orbitals, which aren't counted, often outweigh it.", "At Ag, a coarser mesh of k-points may change the gradient by up to a quarter, or by 0.04 × 10²¹ V/m² where it is small.", "The remaining notes are on the crystal's structure and ground state.", "Another structure of this formula, one from OQMD in space group Pmmm, lies 7 meV per atom below the crystal."]}, "run_times": {"this_property": ["r²SCAN single point with electric field gradients (8 atoms, 3,872 k-points): 18 s on 16 vCPUs (AMD EPYC).", "r²SCAN single point with electric field gradients (8 atoms, 1,944 k-points): 36 s on 4 vCPUs (AMD EPYC).", "r²SCAN single point (8 atoms, 882 k-points): 26 s on 4 vCPUs (AMD EPYC).", "Together these used 8.9 vCPU-minutes."]}}